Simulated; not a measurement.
{"formula": "LuCu2In", "space_group": "Fm-3m", "property": "plasma frequency and Fermi velocity", "method": {"name": "r²SCAN", "program": "Our DFT code and BoltzTraP2 26.3.1", "known_error": "In our tests on 28 metals, its plasma frequencies missed the measured ones by 13% in the median and were mostly too high, most of all in the magnets Fe and FeSn, at 1.7 and 2.6 times the measured."}, "notes": ["BoltzTraP2 interpolated the bands from 104 irreducible k-points. The sums over the Fermi surface are at 300 K, without spin–orbit coupling. The plasma frequency is Drude's, unscreened. All electrons are taken to have one mean free path λ, which isn't calculated. Correlations that make electrons heavier are left out."], "values": {"plasma_frequency_eV": 5.39, "rms_fermi_velocity_1e5_m_per_s": 7.51, "resistivity_times_mean_free_path_1e-16_ohm_m2": 13.6}, "structure": {"cell": {"a": 6.492}, "sites": [["Lu", "4a", 0, 0, 0], ["Cu", "8c", 0.25, 0.25, 0.25], ["In", "4b", 0.5, 0.5, 0.5]], "relaxed_in": "r²SCAN", "starting_structure": "a measured one from the Crystallography Open Database"}, "ground_state": {"method": "r²SCAN", "program": "our DFT code", "energy_above_hull_meV_per_atom": 39, "magnetic_order": "none"}, "notes_on_the_results": {"notes": ["On their own k-mesh, these sums have 0.34 states per eV and atom at the Fermi level.", "The remaining notes are on the crystal's structure and ground state.", "An estimate puts this formula's other structure higher. It rests on a stored DFT result in VASP's r²SCAN, shifted by a fit to the scale of our DFT code's r²SCAN. Only the shift depends on a structure that a learned potential relaxed."]}, "run_times": {"this_property": ["Our DFT code, r²SCAN single point with band energies, 3 runs (4 atoms, 9×9×9 k-mesh): from 5 s (bands at 47 k-points) to 14 s (bands at 320 k-points) on 4 vCPUs (AMD EPYC), summing to 26 s.", "BoltzTraP2, band interpolation and Boltzmann transport, 2 runs (4 atoms, 4 bands): 8 s (47 irreducible k-points) and 10 s (104 irreducible k-points) on 4 vCPUs (AMD EPYC).", "Together these used 2.9 vCPU-minutes."]}}